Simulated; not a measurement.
{"formula": "NaPaNp2O8", "space_group": "C2", "property": "magnetic ground state among collinear orders", "method": {"name": "r²SCAN", "program": "dft", "known_error": "On compounds of Ce, Yb and the actinides in our tests, it told rightly whether a magnet has a net moment or is an antiferromagnet in 29 of 41, and gave moments to 30 of 43 that have no magnetic order."}, "notes": ["The moments are spins alone, and a site's is that within a sphere whose radius is about 0.4 of its atom's shortest bond.", "A label such as Np1 counts that element's sites, in the structure's order.", "The values with spin–orbit coupling rest on a further run, with no atom moved and the spins started along c. All the others leave it out. A small change in an actinide's spin doesn't show that the coupling matters little.", "Few compounds of Pa have been made, so a missing competing phase is likelier than usual.", "A partly filled 5f shell has several states in r²SCAN, and a calculation can end in one that is up to 0.1 eV per atom above the lowest, with another gap and another ranking of the magnetic orders. An order of the 5f electrons can distort a crystal far more here than it really does: in our tests it strained a cubic one by 3.5%.", "The moments on neptunium are the spins alone, without the orbital moment, which opposes the spin and is usually as large or larger. The real moments on neptunium, and their order, may be quite different, or they may vanish.", "The fillings of the 5f orbitals in these states weren't compared, so some of the difference between them may not be a coupling of the spins.", "r²SCAN puts the filled 5f levels of neptunium too high and the empty ones too low, so the real gap may be much wider than r²SCAN's, as it was by 1.5 to 2 eV in our tests of three dioxides.", "With spin–orbit coupling a gap in r²SCAN is usually too narrow, so it needn't be nearer the real one than the gap without."], "caution": "Some of these results are doubtful; see the notes after them.", "structure": {"cell": {"a": 7.295, "b": 7.961, "c": 6.22, "beta": 121.14}, "sites": [["Na", "2a", 0, 0, 0], ["Pa", "2b", 0, 0.7613, 0.5], ["Np", "2a", 0, 0.5114, 0], ["Np", "2b", 0, 0.2456, 0.5], ["O", "4c", 0.1021, 0.5163, 0.7486], ["O", "4c", 0.106, 0.2422, 0.2617], ["O", "4c", 0.1322, 0.7616, 0.2603], ["O", "4c", 0.158, 0.9923, 0.7278]], "relaxed_in": "r²SCAN", "starting_structure": "a calculated one from the Alexandria database"}, "values": {"magnetic_order": "ferrimagnetic", "kind_of_order_is_decided_in_this_method": true, "net_moment_μB_per_formula_unit": 0.0, "site_moments_μB": {"Np1": 1.75, "Np2": -1.7, "O1": -0.07, "O2": 0.08}, "with_spin_orbit": {"sizes_of_spin_moments_μB": {"Np": 1.63}}, "without_it_on_the_same_k_points": {"sizes_of_spin_moments_μB": {"Np": 1.73}}, "list_of_orders_from_another_structure_or_filling": [{"order": "spins opposed in 1/4 of the Np–Np pairs at 3.75 Å and half at 5.32 Å", "energy_meV_per_magnetic_atom": -94}, {"order": "spins opposed in half of the Np–Np pairs at 3.75 Å and none at 5.32 Å", "energy_meV_per_magnetic_atom": -91}, {"order": "spins opposed in half of the Np–Np pairs at 3.75 Å and half at 5.32 Å", "energy_meV_per_magnetic_atom": -80}, {"order": "spins opposed in 3/4 of the Np–Np pairs at 3.75 Å and half at 5.32 Å", "energy_meV_per_magnetic_atom": -76}, {"order": "parallel spins", "energy_meV_per_magnetic_atom": 0}, {"order": "the ground state's order (spins opposed in all of the Np–Np pairs at 3.75 Å and none at 5.32 Å)", "energy_meV_per_magnetic_atom": 31}]}, "ground_state": {"method": "r²SCAN", "program": "dft", "energy_above_hull_meV_per_atom": 41}, "notes_on_the_results": {"notes": ["By their coarse meshes of k-points, the list's energies can be several meV off.", "The runs in the list of orders had another structure, spin state or filling of the orbitals than the ground state, so their energies don't measure the coupling of its spins.", "The crystal's relaxation began in space group I-4m2 with 12 atoms in the primitive cell, and didn't keep that symmetry.", "Spins are opposed in all of the Np1–Np2 pairs at 3.76 Å and in all at 3.84 Å.", "This is the lowest state found from nine collinear starts. The list's distances and energies, per Np, are from rougher runs with fewer k-points, on the structure to which parallel spins first relaxed. With the two compared states relaxed and with the full k-points, this state lies 83 meV per Np below parallel spins. The order that is lowest in the list was relaxed too, and ended clearly higher. The list leaves out further states, from −69 up. In the list, the states at 0 and +31 are metals.", "This order ends lower than in the list, after a relaxation that strains the crystal by up to 5.7% and shifts atoms by up to 0.28 Å.", "Parallel spins gain 163 meV per Np by a distortion that changes the crystal's symmetry, to which an opposed order led, and the comparison allows for that. Much of that gain may come from another filling of the f orbitals, and not from the atoms' moves."]}}